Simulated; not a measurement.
{"property": "migration barrier of a dopant or an impurity", "host": "Cu", "host_structure": "fcc", "guest": "Nb", "defect": "Nb on a site of Cu, paired with a vacancy of Cu", "definition": "The highest point of the lowest path that was found on which the guest can travel without end in at least one direction, counted from the defect's lowest form (a form is a relaxed local minimum). As for diffusion in equilibrium, the path needn't pass through that form, though a guest that starts there has to get out of it first. Only paths on which the vacancy stays within 3.6 Å of the guest's site count, so the path has any way that the vacancy needs round the guest as well as their exchange. It leaves out the energy to form the vacancy.", "method": "Plane-wave PAW DFT in our DFT code, on the host's r²SCAN lattice, with the supercell fixed and all atoms free. Forms were relaxed from many starts and joined by climbing-image elastic bands, in r²SCAN at 420 eV, in 108 sites with 2×2×2 k-points. In all it took 10 relaxations and 8 bands in r²SCAN. r²SCAN's barrier is from single points on the deciding structures, at 520 eV with 4×4×4 k-points. The moments were free, from one start in which none was reversed. There is no zero-point, thermal, spin–orbit or added dispersion term.", "known_errors": "r²SCAN missed 10 measured activation energies of solutes in Cu and Al by 0.23 eV on average (at worst 0.56 too low). No other host was checked. The search can miss a lower form or path. A second one, with other random starts and twice the effort, moved 3 of 97 barriers by over 0.1 eV. VASP, on the same structures, came within 0.02 eV of 18 r²SCAN barriers of closed-shell defects in hosts with a gap, on average, and 0.11 at worst.", "migration_barrier_eV": {"r2SCAN": 0.72}, "r2SCAN_barrier_is_for_travel": "in all three dimensions", "highest_hop_in_which_the_guest_moves": {"top_over_the_lowest_form_eV": {"r2SCAN": 0.6}, "top_over_its_own_lower_end_in_r2SCAN_as_relaxed_eV": 0.56}, "diffusion_by_thermal_vacancies": {"about": "The activation energy is the formation energy, less the binding (positive if they attract), plus the migration barrier, all in r²SCAN.", "r2SCAN_vacancy_formation_eV": 1.18, "r2SCAN_binding_of_the_lowest_pair_eV": 0.1, "r2SCAN_activation_energy_eV": 1.8}, "directions": {"about": "These are r²SCAN's as relaxed, and those by extent count from form A. Directions and planes are in the conventional cell, and stand for their equivalents, which together may span more dimensions than one path does. All but the lowest had a lighter search, and so are upper bounds.", "r2SCAN_barriers_by_extent_of_travel_eV": {"in all three dimensions": 0.74}}, "path": {"about": "Structures and energies here are r²SCAN's as relaxed, before the final single points, and energies count from form A. A letter stands for all of a form's copies by symmetry, and a hop may be taken either way. Up to five of the lowest forms are listed, with those on the path. Other atoms than those named may lie well off their sites.", "forms": {"A": {"r2SCAN_energy_eV": 0.0, "is": "Nb on a site of Cu, with a site of Cu empty 2.5 Å from its own. Nearest to the guest are 11 Cu at 2.55 to 2.72 Å."}, "B": {"r2SCAN_energy_eV": 0.11, "is": "Nb on a site of Cu, with a site of Cu empty 3.6 Å from its own. Nearest to the guest are 12 Cu at 2.59 Å."}}, "hops": [{"hop": 1, "between": ["A", "B"], "largest_moves": "Cu by 2.4 Å", "r2SCAN_energies_along_it_eV": [0.0, 0.17, 0.57, 0.74, 0.6, 0.27, 0.11], "is_the_highest": true}, {"hop": 2, "between": ["A", "A"], "largest_moves": "Nb by 2.1 Å", "r2SCAN_energies_along_it_eV": [0.0, 0.27, 0.56, 0.43, 0.1, 0.0]}], "a_sequence_of_hops_that_repeats": [1, 1, 2], "at_the_highest_saddle": "Nearest to the guest are 12 Cu at 2.56 to 2.69 Å."}, "r2SCAN_as_relaxed_by_sites_in_the_supercell_eV": {"108": 0.74}, "structures": {"about": "The cells are the host's r²SCAN ones. The atoms are those within 4.5 Å of the guest, in Å from it, as r²SCAN relaxed them. The saddle needn't lie beside the lowest form.", "space_group": "Fm-3m (225)", "conventional_cell_ang": [[3.577, 0.0, 0.0], [0.0, 3.577, 0.0], [0.0, 0.0, 3.577]], "supercell_ang": [[0.0, 0.0, 10.73], [10.73, 0.0, 0.0], [0.0, 10.73, 0.0]], "lowest_form": ["Nb 0.00 0.00 0.00", "Cu 1.70 -0.15 -1.89", "Cu -0.15 1.70 -1.89", "Cu -0.15 1.70 1.90", "Cu 1.70 -0.15 1.89", "Cu -1.96 1.69 0.00", "Cu 1.69 -1.97 0.00", "Cu -0.13 -1.95 -1.81", "Cu -1.95 -0.13 -1.81", "Cu -1.95 -0.13 1.81", "Cu -0.13 -1.95 1.81", "Cu -1.92 -1.92 0.00", "Cu -0.11 3.37 0.00", "Cu 3.37 -0.11 0.00", "Cu -0.15 -0.15 -3.60", "Cu -0.15 -0.15 3.60", "Cu -3.73 -0.14 0.00", "Cu -0.14 -3.73 0.00", "Cu 3.41 1.64 -1.78", "Cu 1.64 3.41 -1.78", "Cu 1.64 3.41 1.79", "Cu 3.41 1.64 1.79", "Cu 1.66 1.66 -3.61", "Cu 1.66 1.66 3.61", "Cu -1.94 3.44 -1.80", "Cu -1.94 3.44 1.80", "Cu 3.44 -1.95 -1.80", "Cu 3.44 -1.95 1.80", "Cu -1.97 1.65 -3.60", "Cu 1.65 -1.97 -3.60", "Cu -1.97 1.65 3.61", "Cu 1.65 -1.97 3.60", "Cu -3.74 1.65 -1.79", "Cu -3.74 1.65 1.79", "Cu 1.65 -3.74 -1.79", "Cu 1.65 -3.74 1.79"], "highest_saddle": ["Nb 0.00 0.00 0.00", "Cu -0.12 1.72 1.89", "Cu -0.12 1.72 -1.89", "Cu 1.79 -1.84 0.00", "Cu -1.94 1.72 0.00", "Cu 1.70 -0.14 -1.97", "Cu 1.70 -0.14 1.97", "Cu -0.10 -1.92 1.81", "Cu -0.10 -1.92 -1.81", "Cu -1.93 -0.10 1.81", "Cu -1.92 -0.10 -1.81", "Cu -1.90 -1.90 0.00", "Cu 2.55 0.88 0.00", "Cu -0.07 3.39 0.00", "Cu -0.14 -0.12 3.62", "Cu -0.14 -0.12 -3.62", "Cu -0.09 -3.67 0.00", "Cu -3.71 -0.10 0.00", "Cu 1.69 3.42 1.79", "Cu 1.69 3.42 -1.79", "Cu -1.91 3.47 1.79", "Cu -1.91 3.47 -1.79", "Cu 3.47 -1.89 1.81", "Cu 3.47 -1.89 -1.81", "Cu 1.68 1.70 3.64", "Cu 1.68 1.70 -3.64", "Cu 3.51 1.70 -1.95", "Cu 3.51 1.70 1.95", "Cu -1.93 1.69 3.59", "Cu -1.93 1.69 -3.59", "Cu 1.69 -3.69 1.77", "Cu 1.69 -3.69 -1.78", "Cu 1.68 -1.95 -3.62", "Cu 1.68 -1.95 3.62", "Cu -3.72 1.68 1.78", "Cu -3.72 1.68 -1.78", "Cu -1.92 -1.92 3.57", "Cu -1.92 -1.92 -3.57"]}, "warnings_in_any_run_including_those_set_aside": {"cutoff_below_recommended": "The cutoff of 420 eV is below the recommended 500 eV.", "lost_moment": "An atom or the cell lost its initial magnetic moment."}, "run_times": ["a stretch of the search, which is many r²SCAN relaxations and elastic bands, in our DFT code, 2 runs (107 atoms): 752 to 6,598 s each on 32 vCPUs (AMD EPYC).", "r²SCAN single point, at the higher cutoff and on the finer mesh, in our DFT code, 4 runs (107 atoms): 772 to 1,025 s each on 16 vCPUs (AMD EPYC).", "r²SCAN single point, at the higher cutoff and on the finer mesh, in our DFT code, 4 runs (107 atoms): 511 to 581 s each on 32 vCPUs (AMD EPYC).", "r²SCAN relaxation and single point of a cell without the pair, in our DFT code, 3 runs (107 to 108 atoms): 389 to 1,260 s each on 16 vCPUs (AMD EPYC).", "r²SCAN relaxation and single point of a cell without the pair, in our DFT code (108 atoms): 660 s on 32 vCPUs (AMD EPYC)."]}